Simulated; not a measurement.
{"formula": "CeLuCu2O2Te2", "space_group": "P4mm", "property": "refractive index and optical absorption", "method": {"name": "r²SCAN by independent particles, moved to HSE06's gap, without excitons, local fields, phonons or spin–orbit coupling", "program": "dft"}, "notes": ["The remaining notes are on the crystal's structure and ground state.", "r²SCAN leaves the 4f electron of trivalent Ce at the Fermi level, which can make an insulator a metal. A partly filled 4f shell has several states in r²SCAN, and a calculation can end in one that is up to 0.1 eV per atom above the lowest.", "Beside the open 4f shell of trivalent Ce, Eu or Yb, the gap in r²SCAN usually opens at the 4f levels, and was 4 to 8 times too narrow in our tests on five oxides.", "r²SCAN can choose the wrong magnetic order, or give one to a crystal that really has none."], "caution": "Some of these results are doubtful; see the notes after them.", "structure": {"cell": {"a": 4.013, "c": 9.422}, "sites": [["Ce", "1a", 0, 0, 0], ["Lu", "1b", 0.5, 0.5, 0.2359], ["Cu", "2c", 0.5, 0, 0.6201], ["O", "2c", 0.5, 0, 0.131], ["Te", "1a", 0, 0, 0.4357], ["Te", "1b", 0.5, 0.5, 0.8016]], "relaxed_in": "r²SCAN", "starting_structure": "a calculated one from the Open Quantum Materials Database"}, "values": {"refractive_index_at_589_nm": null, "onset_of_direct_absorption_at_1_per_μm_eV": null}, "ground_state": {"method": "r²SCAN", "program": "dft", "energy_above_hull_meV_per_atom": 68, "magnetic_order": "ferromagnetic", "kind_of_order_is_decided_in_this_method": false}, "notes_on_the_results": {"notes": ["The unshifted direct gap is under 0.15 eV. The dipoles grow as one over that gap, and a shift doesn't shrink them, so the absorption near the edge can be far too high. So none of the figures in these notes is given as a value.", "Optical spectrum by independent particles, in the DFT code with r²SCAN, without excitons, local fields, phonons or spin–orbit coupling. Every transition is moved up by 2.16 eV, which makes the least direct gap 2.22 eV, as in HSE06. The band gap in HSE06 is 1.97 eV, and without phonons nothing is absorbed between the two.", "The transition across r²SCAN's least direct gap, at Γ, is forbidden or nearly so: its Kane energy 2|p|²/m is under 0.01 eV. The first one at that point whose mean Kane energy is 1 eV or more lies 1.73 eV higher.", "Averaged over polarisations, absorption reaches 1 per μm (10⁴ cm⁻¹) at 2.24 eV, which is 0.27 eV above the band gap of 1.97 eV, and 10 per μm at 2.65 eV. At 589 nm (2.10 eV) there is none.", "Some polarisation reaches 1 per μm at 2.23 eV, and at 2.57 eV all of them do, a spread of 0.34 eV. By axis, it is first reached at 2.23 eV across c and 2.57 eV along c. In between, the strongest absorption falls back to 1.3 per μm, at 2.36 eV.", "Up to 9 eV, the mean ε₂, smoothed by 0.1 eV, has peaks of 2.4 at 2.8 eV, 11 at 6.2 eV and 9.8 at 8.3 eV.", "With the ions held, the mean permittivity is 6.99 in the static limit, for a long-wave index of 2.64 and a birefringence of 0.019. At 589 nm the mean refractive index is 2.85 (2.87 across c and 2.81 along c), with a birefringence of 0.062. The mean index rises by 0.3495 from 656 to 486 nm, for an Abbe number of 5.3, which doesn't count, since the crystal absorbs at or near those wavelengths.", "Sunlight (AM1.5G) offers 15.3 mA/cm² above the band gap of 1.97 eV, of which a film 500 nm thick on a mirror, with no reflection at its front, absorbs 8.8 by direct transitions. With only the radiative loss of a perfect absorber with that gap, the film's efficiency would be 13.3%.", "The shift exceeds the gap that it corrects, so the strength of the absorption near the edge is uncertain. In a magnet one shift for all transitions is crude, and those within an ion's own shell, which colour many such crystals, are missing. If p, d or f levels of Te form a band edge, spin–orbit coupling mixes them, which can brighten a weak or forbidden transition, though not one that parity forbids, and can shrink the spread between polarisations. r²SCAN misplaces the f levels of Ce, so the transitions from or to them are unreliable.", "The remaining notes are on the crystal's structure and ground state.", "The magnetic order is undecided, since the lowest states are too close to rank with confidence."], "on_the_method": {"known_error": "Our tests don't cover a spectrum that fails its checks."}}, "run_times": {"this_property": ["HSE06 single point with band energies (8 atoms, 75 k-points, bands at 9 k-points, spin-polarised): 3.3 min on 16 vCPUs (Intel Xeon).", "r²SCAN single point with independent-particle optics, 2 runs (8 atoms, 576 k-points, spin-polarised): 9.1 min (1 k-point for the optics, 28 empty bands) and 37 min (48 empty bands, k·p interpolation between the k-points) on 4 vCPUs (Intel Xeon).", "Together these used 3.9 vCPU-hours."]}}